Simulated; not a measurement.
{"formula": "Zn2SnSiP4", "space_group": "I-4", "property": "vacancy", "of": {"defect": "P vacancy", "charge": 0}, "method": {"name": "r²SCAN supercell, relaxed in a fixed cell", "program": "dft", "known_error": "In 25 pure metals the vacancy's energy was 0.3 eV from the measured one on average and up to 1.1 eV off, and five vacancies other than O's in compounds with a gap were 0.2 to 1.1 eV too low; no alloy or metallic compound was checked, and of magnetic compounds only two oxides, whose O vacancies were 0.3 and 0.9 eV too high."}, "notes": ["It is in a supercell of 64 atoms that repeats every 11.0 Å.", "In the compound the chemical potential of P is at most its element's, and wherever it is lower, the vacancy costs less by as much.", "Only the neutral defect was calculated, though in a crystal with a gap a charged one may cost less.", "The values leave out spin–orbit coupling.", "The remaining notes are on the crystal's structure and ground state.", "The gap in r²SCAN is typically 20 to 30% too narrow, by our tests."], "values": {"formation_energy_with_its_atom_put_in_its_element_eV": 2.51, "the_same_with_no_atom_moved_eV": 3.17, "element_as": "black P (space group Cmce; measured enthalpies usually start from red P or else from white P, which lies higher)", "change_of_net_moment_muB": 1.0}, "structure": {"cell": {"a": 5.512, "c": 10.9}, "sites": [["Zn", "2a", 0, 0, 0], ["Zn", "2c", 0, 0.5, 0.25], ["Sn", "2b", 0, 0, 0.5], ["Si", "2d", 0, 0.5, 0.75], ["P", "8g", 0.2284, 0.2482, 0.8667]], "relaxed_in": "r²SCAN", "starting_structure": "a calculated one from the Open Quantum Materials Database"}, "ground_state": {"method": "r²SCAN", "program": "dft", "energy_above_hull_meV_per_atom": 9, "magnetic_order": "none"}, "notes_on_the_results": {"notes": ["Relaxing moves the nearest atoms: 1 Si by 0.01 Å inwards; 2 Zn by 0.33 Å outwards on average; 1 Sn by 0.53 Å inwards.", "The crystal's gap in r²SCAN is 1.47 eV, and the vacancy leaves 1.0 electrons in it, about 0.5 eV above the valence band. Its empty levels lie down to about 0.3 eV under the conduction band.", "A learned potential (PET-OMat) gave DFT its first guess, and found no other low minimum by pushing the atoms around this vacancy. From the undistorted crystal, DFT reached the same energy."]}, "run_times": {"this_property": ["The learned potential PET-OMat, relaxations of a supercell with a vacancy (63 atoms, 1 defect position): 29 s on 16 vCPUs (Intel Xeon).", "r²SCAN relaxation in a fixed cell, 5 runs (9 k-points): from 30 s (64 atoms, 4 steps) to 68 s (63 atoms, spin-polarised, 5 steps) on 16 vCPUs (AMD EPYC), summing to 3.7 min.", "r²SCAN single point, 6 runs (63 atoms, spin-polarised): from 39 s (9 k-points) to 58 s (16 k-points) on 16 vCPUs, summing to 4.6 min.", "r²SCAN single point, 2 runs (8 atoms): 8 s (72 k-points) and 9 s (128 k-points) on 4 vCPUs (AMD EPYC).", "Together these used 2.4 vCPU-hours.", "Its runs, timed or not, include those on the perfect crystal, but not any shared ones behind its element's energy."]}}